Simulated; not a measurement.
{"formula": "BaAgGe2", "space_group": "Cmcm", "property": "relaxed structure and formation energy", "method": {"name": "r²SCAN", "program": "dft", "known_error": "On alloys and other crystals with few anions or none in our tests, it missed measured formation enthalpies by 0.05 eV per atom and volumes by 1.5% on average. Its competing phases and elements may have used any of our builds. Put on one zero, their energies agreed within 0.13 meV per atom in nine of ten, but about one magnetic run in fifty ended in another state."}, "notes": ["A learned potential took the relaxation's first steps, and DFT finished it. No distortion of lower symmetry was looked for, except any that an order of spins or orbitals brings, so the crystal may be unstable against one.", "The hull is built from a list of measured and predicted phases of these elements, in the same method. Most of those were relaxed by a learned potential and then loosely by DFT, which in a few left the potential's cell as it was.", "In our tests the cohesive energies of 22 transition metals missed by 0.4 eV per atom on average, and a compound carries its elements' errors in proportion.", "The states at the Fermi level are averaged over about 0.1 eV.", "The formation energy is relative to bcc Ba, fcc Ag and diamond Ge.", "Our list of phases has no other structure of this formula, so none was compared."], "values": {"formation_energy_eV_per_atom": -0.419, "energy_above_hull_meV_per_atom": 54, "cohesive_energy_eV_per_atom": 3.59, "band_gap_eV": 0.0, "states_at_fermi_level_per_eV_per_atom": 0.27, "unenhanced_sommerfeld_coefficient_mJ_per_K2_per_mol_of_atoms": 0.64, "density_g_per_cm3": 6.12, "volume_Å3_per_atom": 26.49, "magnetic_order": "none", "dimensions_of_bonding": 3, "is_polar": false, "nearest_neighbours_Å": {"Ge–Ge": 2.51, "Ag–Ge": 2.64, "Ba–Ag": 3.35}, "neighbours": {"Ba": "5 Ag (1 at 3.35, 2 at 3.71 and 2 at 3.75 Å) and 6 Ge (4 at 3.39 and 2 at 3.48 Å) [4 more Ge at 4.04 Å]", "Ag": "4 Ge at 2.64 Å and 5 Ba (1 at 3.35, 2 at 3.71 and 2 at 3.75 Å)", "Ge": "2 Ge at 2.51 and 2.65 Å, 2 Ag at 2.64 Å and 3 Ba (2 at 3.39 and 1 at 3.48 Å) [2 more Ba at 4.04 Å]"}, "lowest_mixture_of_other_formulas": [{"formula": "BaGe2", "space_group": "Pnma", "share_of_atoms": 0.75, "formation_energy_eV_per_atom": -0.631, "structure_is_from": "the Materials Project"}, {"formula": "Ag", "share_of_atoms": 0.25}], "energy_above_that_mixture_meV_per_atom": 54}, "structure": {"cell": {"a": 4.534, "b": 12.583, "c": 7.429}, "sites": [["Ba", "4c", 0, 0.154, 0.25], ["Ag", "4c", 0, 0.8876, 0.25], ["Ge", "8f", 0, 0.4099, 0.072]], "relaxed_in": "r²SCAN", "before_relaxation": {"source": "a calculated one from the Alexandria database", "space_group": "Cmcm", "cell": {"a": 4.582, "b": 12.625, "c": 7.479}, "sites": [["Ba", "4c", 0, 0.1511, 0.25], ["Ag", "4c", 0, 0.8831, 0.25], ["Ge", "8f", 0, 0.4081, 0.0708]]}}, "notes_on_the_results": {"notes": ["No moments survive from a start with parallel spins.", "Its electrons could fill whole bands, but these overlap the next by at least 1.84 eV."]}, "run_times": {"relaxation_and_ground_state": ["The learned potential PET-MAD, first guess at the structure, which DFT may not use (8 atoms): 8 s on 4 vCPUs (Intel Xeon).", "r²SCAN single point, 4 runs (8 atoms): from 10 s (162 k-points, light settings) to 30 s (432 k-points) on 4 vCPUs (Intel Xeon), summing to 75 s.", "r²SCAN relaxation (8 atoms, 192 k-points, 5 steps): 6 s on 16 vCPUs (Intel Xeon).", "r²SCAN single point with band energies (8 atoms, 240 k-points, bands at 208 k-points): 11 s on 16 vCPUs (Intel Xeon).", "Together these used 10 vCPU-minutes."]}}